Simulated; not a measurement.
{"formula": "La2Pt3Ga5", "space_group": "Ibam", "property": "electric field gradients and quadrupole couplings", "method": {"name": "r²SCAN", "program": "dft", "known_error": "These runs use's own PAW data, which differ from the ground state's."}, "notes": ["The gradients are for atoms at rest. Vzz is the tensor's principal value of largest size. A coupling is the size of eQVzz/h, for the isotope's tabulated quadrupole moment Q (Stone, IAEA, INDC(NDS)-0833, 2021). A site's number counts its element's sites in the structure's order.", "Spin–orbit coupling is left out, which can move the gradients at and beside Pt. In our tests it moved some heavy elements' by next to nothing, and Bi's in Bi₂Se₃ by over half."], "caution": "Some of these results are doubtful; see the notes after them.", "structure": {"cell": {"a": 10.437, "b": 12.624, "c": 5.902}, "sites": [["La", "8j", 0.2273, 0.3672, 0], ["Pt", "4a", 0, 0, 0.25], ["Pt", "8j", 0.1079, 0.6402, 0], ["Ga", "4b", 0.5, 0, 0.25], ["Ga", "8g", 0, 0.2191, 0.25], ["Ga", "8j", 0.1549, 0.1043, 0]], "relaxed_in": "r²SCAN", "starting_structure": "a calculated one from the Alexandria database"}, "values": {"sites": {"La": {"Vzz_1e21_V_per_m2": 2.3, "asymmetry": 0.44, "isotope": "139La", "quadrupole_coupling_size_MHz": 11.4, "highest_NQR_line_MHz": 2.4}, "Pt1": {"Vzz_1e21_V_per_m2": -8.61, "asymmetry": 0.14, "Vzz_axis": "along a"}, "Pt2": {"Vzz_1e21_V_per_m2": 17.5, "asymmetry": 0.46, "Vzz_axis": "along c"}, "Ga1": {"Vzz_1e21_V_per_m2": -6.38, "asymmetry": 0.11, "isotope": "69Ga", "quadrupole_coupling_size_MHz": 26.4, "highest_NQR_line_MHz": 13.2}, "Ga2": {"Vzz_1e21_V_per_m2": 3.66, "asymmetry": 0.08, "isotope": "69Ga", "quadrupole_coupling_size_MHz": 15.1, "highest_NQR_line_MHz": 7.58}, "Ga3": {"Vzz_1e21_V_per_m2": -5.59, "asymmetry": 0.38, "isotope": "69Ga", "quadrupole_coupling_size_MHz": 23.1, "highest_NQR_line_MHz": 11.8}}}, "ground_state": {"method": "r²SCAN", "program": "dft", "energy_above_hull_meV_per_atom": 0, "magnetic_order": "none"}, "notes_on_the_results": {"notes": ["By Löwdin's projections in the DFT code, Pt1's d orbitals hold 8.94 electrons, and dxy + dx²−y² − (dxz + dyz)/2 − dz² is −0.05, with z along the axis of Vzz; Pt2's d orbitals hold 8.95 electrons, and dxy + dx²−y² − (dxz + dyz)/2 − dz² is −0.01, with z along the axis of Vzz. These counts move charge from anions to cations, so they compare only between sites with like neighbours, and to about 0.03 electron. A positive imbalance makes Vzz more positive, but uneven p orbitals, which aren't counted, often outweigh it.", "The gradient at Pt1 and Pt2 is what is left of large parts that cancel.", "At La, Ga1, Ga2 and Ga3, a coarser mesh of k-points may change the gradient by up to a quarter, or by 0.04 × 10²¹ V/m² where it is small.", "We haven't compared a gradient at Pt1 and Pt2 with measurement, so the known error doesn't cover it."]}, "run_times": {"this_property": ["r²SCAN single point with electric field gradients (20 atoms, 540 k-points): 91 s on 16 vCPUs (Intel Xeon).", "r²SCAN single point with electric field gradients on a coarser k-mesh as a check (20 atoms, 288 k-points): 2.3 min on 4 vCPUs (Intel Xeon).", "r²SCAN single point (20 atoms, 288 k-points): 40 s on 16 vCPUs (Intel Xeon).", "Together these used 44 vCPU-minutes."]}}